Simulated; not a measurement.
{"formula": "BaAuGeTe3", "space_group": "P2_1/m", "property": "orbital make-up of the electronic states", "method": {"name": "r²SCAN+rVV10, with Löwdin's projections of the states", "program": "our DFT code", "known_error": "In our tests on 61 crystals, our DFT code and VASP agreed within 0.05 eV on a centre and 1 point on a share nine times in ten, but another choice of orbitals often changes a share by 10 to 60% of itself, and typically moves a centre by 0.1 eV, or by 0.3 for an early metal's d and 0.7 for a metal's p."}, "notes": ["Our DFT code projects the states on free atoms' orbitals, made orthogonal by Löwdin's method, and our own script averages over energy, so counts and shares are approximate.", "A shell's centre is the mean energy of the middle 80% of its filled states, over all its element's atoms, and its marks are the means around their 10% and 90% points. Its count includes its share of the bonds, so a formally empty shell has one too.", "Energies are from the Fermi level, and states are counted down to −12 eV, or −17 for Ba 5p, Ge 4s, Ge 4p, Te 5s and Te 5p. A shell may have gaps between its marks, so its centre is a mean and needn't be a level. Weight in a distant band can pull a mark far out, and the centre too.", "Densities of states are of both spins, and are converged to about 5%, except beside narrow peaks and in dips. Those at the Fermi level are averaged over about 0.1 eV, so beside a steep edge they take in its tail.", "The rest of the states lies in shells that aren't named, such as most elements' outer s, or in no orbital, as between the atoms. Most metals' empty p shells aren't projected on, so their neighbours' counts and shares take in part of that weight.", "The empty d shell of Ba is projected on for the shares, and not for the counts.", "The d shell of Ba is wide enough to take in part of the neighbours' states, so its weight at the Fermi level can be too high.", "These states are calculated without spin–orbit coupling, which would split Au 5d, Ba 5p and Te 5p."], "structure": {"cell": {"a": 9.034, "b": 4.361, "c": 9.756, "beta": 104.17}, "sites": [["Ba", "2e", 0.1801, 0.25, 0.249], ["Au", "2e", 0.0763, 0.25, 0.5744], ["Ge", "2e", 0.6572, 0.25, 0.1272], ["Te", "2e", 0.1239, 0.25, 0.8774], ["Te", "2e", 0.5521, 0.25, 0.8344], ["Te", "2e", 0.7447, 0.25, 0.4478]], "relaxed_in": "r²SCAN+rVV10", "starting_structure": "a calculated one from the Alexandria database"}, "values": {"filled_shells": {"Ba 5p": {"electrons_per_atom": 6.0, "centre_eV": -13.43, "lower_mark_eV": -13.6, "upper_mark_eV": -12.7}, "Au 5d": {"electrons_per_atom": 9.7, "centre_eV": -4.31, "lower_mark_eV": -5.6, "upper_mark_eV": -2.2}, "Ge 4s": {"electrons_per_atom": 1.8, "centre_eV": -7.25, "lower_mark_eV": -11.6, "upper_mark_eV": -0.7}, "Ge 4p": {"electrons_per_atom": 2.2, "centre_eV": null, "lower_mark_eV": null, "upper_mark_eV": -1.6}, "Te 5s": {"electrons_per_atom": 1.8, "centre_eV": -10.92, "lower_mark_eV": -12.2, "upper_mark_eV": -7.2}, "Te 5p": {"electrons_per_atom": 4.6, "centre_eV": -2.28, "lower_mark_eV": -5.4, "upper_mark_eV": -0.6}}, "states_at_the_fermi_level_per_eV_per_atom": 0.55, "mean_states_per_eV_per_atom_in_ranges_from_the_fermi_level": {"−1.5 to 0 eV": 0.78, "−0.3 to 0 eV": 0.45, "0 to 0.3 eV": 0.44, "0 to 1.5 eV": 0.11}, "shares_at_the_fermi_level_percent": {"Te 5p": 65, "Ge 4s": 15, "Au 5d": 7, "Ba 5d": 6, "Ge 4p": 2, "Te 5s": 1, "the rest": 4}, "states_at_the_fermi_level_per_eV_per_atom_of_its_element": {"Ba 5d": 0.21, "Au 5d": 0.23, "Ge 4s": 0.49, "Ge 4p": 0.072, "Te 5s": 0.006, "Te 5p": 0.71}}, "ground_state": {"method": "r²SCAN+rVV10", "program": "our DFT code", "energy_above_hull_meV_per_atom": 138, "magnetic_order": "none"}, "notes_on_the_results": {"notes": ["Part of Ge 4p lies far down, among the s bands, which pull its lower mark down to −11.0 eV, and can pull its centre too, which comes out at −4.01 eV, so neither is given as a value.", "Within 1.5 eV of the Fermi level the density of states, per eV and atom and averaged over about 0.1 eV, is highest (1.13) at −1.10 eV. It stays above half of that from −2.03 to −0.48 eV, which reaches beyond those 1.5 eV. Unaveraged, it is under 0.002, as in a gap or a very light band, from about +0.53 to +1.23 eV."]}, "run_times": {"this_property": ["Our DFT code, r²SCAN+rVV10 single point with density of states, 2 runs (12 atoms, 128 k-points, 840-point k-mesh for the density of states): 47 s to 1.7 min each on 16 vCPUs.", "Of these, the runs added for the analysis of the shells (methods run: r²SCAN+rVV10) used 13 vCPU-minutes.", "Of these, the runs added for the analysis of the Fermi level (methods run: r²SCAN+rVV10) used 27 vCPU-minutes.", "A calculation may also rest on runs that weren't added for it."]}}